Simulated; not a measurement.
{"material": "amorphous SiO₂/largely crystalline HfO₂ with an oxide layer of 75% V and 25% Ti", "family": "dipole layers between amorphous silica and largely crystalline hafnia", "design": {"dopant": "V", "codopant": "Ti", "share": 25}, "added_cations_1e14_per_cm2": {"Ti": 1.81, "V": 5.44}, "method": "Learned potentials made this structure. NEP89 quenched the two films, and PET-MAD relaxed them, and then, with every mass set to 25 u, melted the middle of the stack at 5000 K, held it at 3200 K for 4.5 ps, cooled it to 1400 K in 9 ps and then to 100 K, and relaxed it. r²SCAN at 500 eV (PAW, Γ point, dipole correction) then relaxed it for up to 12 steps, towards 0.12 eV/Å. Atoms tagged 0 stayed where the potentials put them, and those tagged 2 moved as one body. The undoped stacks' and crystalline oxides' values were calculated beforehand in the DFT code, with the same PAW files. A threshold shift is the vacuum step of a blank, which is the same stack with a layer of HfO₂, less this stack's.", "check_against_measurements": "This method missed its check: for six elements, differences between mean shifts were 0.32 V off, where 0.25 was allowed and predicting no change gives 0.44. That supports a large change's direction, and not its size. The other quantities are unchecked. Measured with Ti alone, in other stacks: about +0.25 V for 1 nm of its oxide (Maeng et al., Applied Physics Letters 96, 082905, 2010). No measured shift was compared for V.", "limits": "There is no silicon channel, gate metal or fixed charge, and the layer was put at the interface by hand. The potentials have no explicit long-range electrostatics. PET-MAD's energies favour large dipoles more than r²SCAN's do, so it probably exaggerates differences between layers. The slab's free faces can set its gap. The melt's height is fixed by an assumed volume for each oxide, which the added thickness mostly repeats.", "note": "This is one small glass. Its step scatters from glass to glass by 0.6 to 1.2 V, depending on the layer, so only the mean of many is a prediction. A state's shares are as the DFT code divides it among the atoms, and another division would give other shares.", "zero_of_the_shifts": "The blank only adds HfO₂ to HfO₂, which should shift nothing, yet its vacuum step lies 0.26 ± 0.05 V from that of the stack with no layer, for an unknown cause. So the zero of these shifts is unsure by about that much, and those from the blank were mostly more negative than the measured ones. This layer's mean shift is negative from the blank and positive from the stack with no layer, so the calculation doesn't show which way it moves a threshold.", "threshold_shift_of_all_cells_V": {"mean": -0.222, "standard_error": 0.061, "cells": 125, "mean_from_the_stack_with_no_layer": 0.061}, "r2SCAN": {"vacuum_step_hafnia_less_silica_eV": -1.195, "slab_gap_eV": 2.088, "highest_filled_state_shares": {"Si": 0.0, "O": 0.95, "Hf": 0.05, "Ti": 0.0, "V": 0.0}, "lowest_empty_state_shares": {"Si": 0.0, "O": 0.21, "Hf": 0.02, "Ti": 0.01, "V": 0.76}, "threshold_shift_V": -0.331, "largest_force_left_eV_per_angstrom": 0.097, "dopants": {"Ti": {"effective_coordination_number": 4.25, "oxygen_bond_angstrom": 1.849, "share_of_its_oxygens_on_Si": 0.67, "share_of_its_oxygens_on_Hf": 0.11}, "V": {"effective_coordination_number": 3.92, "oxygen_bond_angstrom": 1.731, "share_of_its_oxygens_on_Si": 0.18, "share_of_its_oxygens_on_Hf": 0.5}}, "Si_O_Si_bridges": 43, "oxygens_on_one_Si": 10, "O_O_bonds": 0}, "structure_from_the_learned_potentials": {"cell_angstrom": [10.5, 10.5, 30.0], "elements": "Si Si O O Si O Si O Si Si O O O O O O Si O O Si O O Si O O O O O Si O O O O Si O O Si Si O O Si O Si Si O O Si Si O O O O O O Si O O O O O O O Si O O Si O Si Si O O Si O O O Hf Hf O Hf Hf O Hf Hf O O O O O O Hf O O O O O O O O O Hf Hf O O O Hf Hf O O O Hf O O O O Hf O Hf O O Hf Hf O Hf Hf Hf Hf O O O O O Hf O Hf O O O O O Hf O O O Hf O O O O Ti O O V O V V O O V V V Ti O O O O O O O O O O", "tags": "101011110001111000100001101100000001100111100011101010011100011000010001112212221112122122111221222121121112122221211122121121211122221121211122111111111111111111111111111", "positions_angstrom": [[9.725, 5.149, 13.637], [3.743, 7.962, 6.28], [0.746, 1.975, 13.438], [6.683, 7.696, 8.175], [3.229, 7.241, 12.593], [1.308, 7.869, 9.567], [6.378, 9.732, 13.716], [2.7, 5.617, 9.321], [7.82, 4.75, 7.333], [2.595, 2.684, 7.61], [5.491, 1.182, 6.446], [3.754, 9.415, 16.4], [4.091, 7.999, 11.432], [2.955, 0.663, 12.908], [5.604, 0.57, 13.21], [7.615, 5.301, 8.852], [2.109, 6.927, 8.59], [10.08, 1.79, 8.446], [6.275, 6.897, 10.573], [6.416, 6.373, 9.06], [4.412, 10.348, 8.408], [3.906, 3.559, 7.929], [4.159, 0.345, 6.872], [5.79, 9.113, 15.082], [5.987, 9.577, 10.257], [9.396, 4.462, 7.17], [4.358, 2.931, 12.789], [4.511, 1.118, 10.85], [6.806, 7.455, 6.563], [1.114, 6.364, 7.458], [6.284, 1.548, 8.943], [2.072, 2.208, 9.046], [2.573, 7.153, 5.428], [4.028, 4.717, 9.05], [5.128, 5.672, 8.397], [10.028, 4.114, 12.418], [10.485, 8.788, 9.465], [6.64, 1.864, 7.377], [7.368, 5.939, 6.308], [3.717, 5.662, 12.695], [0.672, 3.0, 12.17], [1.66, 7.221, 12.158], [1.485, 0.556, 13.602], [9.496, 8.738, 6.635], [3.752, 9.564, 5.98], [1.523, 3.654, 6.936], [4.369, 1.329, 12.455], [0.709, 1.416, 9.51], [4.373, 4.189, 10.54], [0.493, 5.216, 5.24], [6.034, 4.555, 15.963], [6.892, 3.44, 7.1], [0.263, 2.048, 16.747], [9.544, 8.254, 8.196], [1.056, 6.641, 5.866], [9.74, 8.52, 10.878], [0.644, 10.289, 9.481], [0.304, 2.016, 10.94], [3.296, 7.754, 7.844], [2.926, 1.389, 6.719], [8.011, 1.134, 6.98], [5.05, 8.67, 18.514], [3.632, 4.174, 11.998], [10.473, 7.84, 5.683], [5.292, 7.533, 5.948], [9.605, 1.288, 6.952], [10.063, 10.273, 6.57], [5.316, 0.414, 9.632], [0.107, 3.94, 6.232], [7.954, 8.522, 6.093], [10.096, 2.412, 5.844], [5.677, 8.28, 11.18], [3.32, 2.252, 20.545], [7.622, 7.056, 15.298], [1.898, 4.014, 22.943], [8.618, 0.513, 24.325], [7.072, 5.653, 19.519], [4.616, 7.519, 22.749], [3.371, 0.516, 24.334], [6.032, 2.265, 23.224], [5.151, 6.291, 18.896], [4.36, 0.622, 20.671], [4.578, 5.087, 17.414], [9.869, 4.018, 22.739], [0.436, 9.314, 21.082], [9.868, 0.516, 22.742], [4.667, 2.269, 24.701], [8.535, 9.747, 20.303], [4.617, 0.519, 22.747], [0.785, 5.766, 23.224], [0.17, 3.774, 18.892], [3.173, 9.486, 20.373], [1.383, 7.357, 15.439], [9.866, 7.517, 22.739], [1.897, 7.518, 22.944], [8.486, 2.134, 20.885], [9.915, 2.268, 24.699], [7.475, 9.266, 24.748], [7.475, 5.761, 24.753], [6.836, 9.423, 19.234], [6.032, 9.266, 23.226], [3.144, 4.42, 18.699], [0.465, 4.873, 14.69], [2.224, 2.266, 24.76], [9.299, 7.736, 20.705], [9.961, 0.716, 20.643], [3.21, 5.762, 20.867], [2.226, 9.266, 24.759], [7.942, 9.858, 14.212], [3.37, 7.516, 24.336], [7.147, 0.515, 22.933], [4.617, 4.023, 22.749], [1.897, 0.516, 22.946], [5.723, 9.19, 21.008], [0.784, 2.265, 23.228], [5.677, 3.844, 18.925], [1.635, 5.648, 19.362], [5.799, 5.704, 21.137], [9.916, 9.262, 24.699], [8.621, 7.512, 24.325], [9.668, 3.961, 20.716], [7.474, 2.263, 24.748], [7.017, 2.354, 19.512], [4.328, 7.455, 20.39], [0.783, 9.265, 23.227], [1.513, 8.97, 19.283], [7.147, 4.016, 22.934], [2.714, 7.354, 19.023], [0.164, 7.415, 19.332], [8.612, 1.636, 18.287], [7.144, 7.514, 22.941], [3.37, 4.015, 24.335], [9.916, 5.763, 24.696], [8.62, 4.013, 24.324], [0.635, 5.424, 21.066], [7.595, 7.59, 19.554], [4.667, 5.766, 24.71], [0.511, 2.342, 21.173], [2.224, 5.766, 24.755], [4.266, 4.018, 20.565], [4.868, 6.977, 16.478], [8.614, 5.792, 20.905], [4.669, 9.268, 24.705], [6.03, 5.763, 23.232], [9.706, 6.721, 13.203], [5.826, 0.726, 19.157], [9.516, 8.815, 16.106], [1.695, 0.214, 15.195], [0.117, 8.084, 12.421], [3.288, 8.179, 13.938], [8.322, 4.802, 14.336], [1.489, 5.696, 15.847], [8.783, 3.878, 16.592], [7.552, 5.289, 15.927], [5.2, 8.569, 16.744], [3.071, 5.087, 15.98], [7.081, 9.163, 17.176], [1.354, 0.711, 17.256], [9.6, 2.959, 17.702], [8.008, 8.715, 15.647], [2.355, 8.915, 15.391], [2.073, 3.752, 11.881], [5.791, 2.366, 21.138], [0.707, 9.707, 13.116], [1.478, 9.37, 17.264], [8.212, 3.994, 19.197], [6.369, 8.576, 12.594], [2.77, 1.327, 17.559], [0.694, 0.45, 18.973], [0.881, 5.649, 17.373], [7.611, 5.89, 17.503]]}, "structure_after_r2SCAN": {"cell_angstrom": [10.5, 10.5, 30.0], "elements": "Si Si O O Si O Si O Si Si O O O O O O Si O O Si O O Si O O O O O Si O O O O Si O O Si Si O O Si O Si Si O O Si Si O O O O O O Si O O O O O O O Si O O Si O Si Si O O Si O O O Hf Hf O Hf Hf O Hf Hf O O O O O O Hf O O O O O O O O O Hf Hf O O O Hf Hf O O O Hf O O O O Hf O Hf O O Hf Hf O Hf Hf Hf Hf O O O O O Hf O Hf O O O O O Hf O O O Hf O O O O Ti O O V O V V O O V V V Ti O O O O O O O O O O", "tags": "101011110001111000100001101100000001100111100011101010011100011000010001112212221112122122111221222121121112122221211122121121211122221121211122111111111111111111111111111", "positions_angstrom": [[9.885, 5.09, 13.691], [3.743, 7.962, 6.28], [0.845, 1.878, 13.464], [6.683, 7.696, 8.175], [3.312, 7.182, 12.601], [1.32, 7.882, 9.559], [6.502, 9.653, 13.755], [2.704, 5.619, 9.324], [7.82, 4.75, 7.333], [2.595, 2.684, 7.61], [5.491, 1.182, 6.446], [3.926, 9.314, 16.413], [4.163, 7.985, 11.464], [3.082, 0.616, 12.99], [5.717, 0.513, 13.287], [7.615, 5.301, 8.852], [2.109, 6.927, 8.59], [10.08, 1.79, 8.446], [6.311, 6.878, 10.576], [6.416, 6.373, 9.06], [4.412, 10.348, 8.408], [3.906, 3.559, 7.929], [4.159, 0.345, 6.872], [5.938, 8.955, 15.09], [6.029, 9.544, 10.221], [9.396, 4.462, 7.17], [4.492, 2.889, 12.793], [4.584, 1.055, 10.902], [6.806, 7.455, 6.563], [1.114, 6.364, 7.458], [6.284, 1.548, 8.943], [2.072, 2.208, 9.046], [2.573, 7.153, 5.428], [4.028, 4.717, 9.05], [5.128, 5.672, 8.397], [10.139, 4.063, 12.456], [10.484, 8.778, 9.478], [6.64, 1.864, 7.377], [7.368, 5.939, 6.308], [3.796, 5.605, 12.695], [0.762, 2.925, 12.211], [1.75, 7.182, 12.133], [1.61, 0.474, 13.667], [9.496, 8.738, 6.635], [3.752, 9.564, 5.98], [1.523, 3.654, 6.936], [4.489, 1.275, 12.511], [0.711, 1.412, 9.512], [4.399, 4.161, 10.524], [0.493, 5.216, 5.24], [6.17, 4.383, 16.009], [6.892, 3.44, 7.1], [0.361, 1.86, 16.828], [9.544, 8.254, 8.196], [1.056, 6.641, 5.866], [9.778, 8.476, 10.909], [0.617, 10.287, 9.49], [0.342, 1.998, 10.954], [3.296, 7.754, 7.844], [2.926, 1.389, 6.719], [8.011, 1.134, 6.98], [5.184, 8.508, 18.543], [3.723, 4.111, 12.01], [10.473, 7.84, 5.683], [5.292, 7.533, 5.948], [9.605, 1.288, 6.952], [10.063, 10.273, 6.57], [5.34, 0.389, 9.632], [0.107, 3.94, 6.232], [7.954, 8.522, 6.093], [10.096, 2.412, 5.844], [5.74, 8.268, 11.182], [3.468, 2.036, 20.595], [7.746, 6.909, 15.402], [2.008, 3.804, 23.016], [8.727, 0.302, 24.398], [7.213, 5.462, 19.603], [4.726, 7.308, 22.823], [3.481, 0.305, 24.408], [6.142, 2.054, 23.297], [5.293, 6.135, 18.969], [4.507, 0.41, 20.739], [4.742, 4.933, 17.482], [9.978, 3.807, 22.812], [0.568, 9.107, 21.151], [9.977, 0.305, 22.816], [4.777, 2.058, 24.774], [8.657, 9.54, 20.39], [4.726, 0.308, 22.82], [0.894, 5.555, 23.298], [0.305, 3.546, 18.971], [3.3, 9.299, 20.431], [1.585, 7.209, 15.605], [9.976, 7.306, 22.813], [2.007, 7.306, 23.018], [8.61, 1.93, 20.959], [10.025, 2.057, 24.772], [7.585, 9.056, 24.822], [7.584, 5.55, 24.827], [6.981, 9.212, 19.287], [6.142, 9.055, 23.3], [3.302, 4.263, 18.764], [0.65, 4.794, 14.704], [2.334, 2.055, 24.833], [9.443, 7.533, 20.767], [10.081, 0.508, 20.716], [3.331, 5.557, 20.941], [2.335, 9.055, 24.832], [8.072, 9.743, 14.241], [3.479, 7.305, 24.409], [7.256, 0.304, 23.006], [4.727, 3.812, 22.822], [2.006, 0.305, 23.019], [5.849, 8.968, 21.063], [0.894, 2.054, 23.301], [5.821, 3.665, 18.987], [1.771, 5.462, 19.427], [5.919, 5.484, 21.204], [10.026, 9.051, 24.772], [8.73, 7.301, 24.399], [9.802, 3.76, 20.791], [7.583, 2.052, 24.821], [7.146, 2.158, 19.585], [4.442, 7.248, 20.468], [0.893, 9.054, 23.301], [1.646, 8.786, 19.339], [7.257, 3.805, 23.007], [2.846, 7.164, 19.093], [0.297, 7.23, 19.382], [8.727, 1.435, 18.358], [7.253, 7.302, 23.014], [3.479, 3.804, 24.408], [10.025, 5.552, 24.769], [8.73, 3.802, 24.397], [0.751, 5.236, 21.128], [7.753, 7.389, 19.605], [4.776, 5.555, 24.784], [0.632, 2.128, 21.242], [2.333, 5.555, 24.828], [4.397, 3.808, 20.627], [4.989, 6.834, 16.529], [8.734, 5.597, 20.988], [4.778, 9.057, 24.778], [6.139, 5.552, 23.305], [9.855, 6.666, 13.273], [5.985, 0.517, 19.245], [9.662, 8.693, 16.105], [1.819, 0.11, 15.26], [0.212, 8.037, 12.426], [3.375, 8.081, 13.965], [8.501, 4.719, 14.422], [1.645, 5.534, 15.939], [8.902, 3.715, 16.67], [7.688, 5.117, 16.004], [5.35, 8.423, 16.778], [3.217, 4.918, 16.063], [7.215, 8.998, 17.214], [1.482, 0.551, 17.329], [9.707, 2.777, 17.786], [8.145, 8.577, 15.67], [2.499, 8.802, 15.455], [2.17, 3.658, 11.928], [5.919, 2.174, 21.207], [0.836, 9.631, 13.152], [1.654, 9.22, 17.328], [8.355, 3.796, 19.276], [6.479, 8.56, 12.571], [2.887, 1.188, 17.649], [0.789, 0.238, 19.03], [0.989, 5.421, 17.45], [7.716, 5.71, 17.584]]}, "run_times": ["melt and quench of 2 cells with the learned potential PET-MAD, 64 runs (171 atoms): 2,806 to 5,474 s each on 4 vCPUs (AMD EPYC, Intel Xeon).", "r²SCAN relaxation, 127 runs (171 atoms): 115 to 875 s each on 16 vCPUs (AMD EPYC, Intel Xeon).", "HSE06 single point, 4 runs (171 atoms): 516 to 1,240 s each on 16 vCPUs (AMD EPYC, Intel Xeon)."]}